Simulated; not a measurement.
{"formula": "MgMnF4", "space_group": "Cm", "property": "refractive index and optical absorption", "method": {"name": "r²SCAN+U by independent particles, moved to HSE06's gap, without excitons, local fields, phonons or spin–orbit coupling", "program": "dft", "known_error": "We have no test on magnets, and in our tests on 54 other crystals with direct gaps over 1.2 eV, it missed the refractive index measured below the gap by 3% on average."}, "notes": ["In a magnet one shift for all transitions is crude, and those within an ion's own shell, which colour many such crystals, are missing.", "The onsets share the error of HSE06's gap. We have no test on such salts of divalent manganese, and in our tests on ten ionic halides without moments, to which it gave 4 to 6 eV, HSE06 was 1.1 to 2.6 eV narrower than the measured band gap.", "The remaining notes are on the crystal's structure and ground state.", "In our tests on five chlorides and bromides, the gap in r²SCAN with a U was up to 1.5 eV too narrow. We have tested no fluoride, whose gap may be several eV too narrow.", "r²SCAN+U can choose the wrong magnetic order, or give one to a crystal that really has none."], "caution": "The crystal's structure or ground state is in some doubt; see the notes after the results.", "values": {"refractive_index_at_long_wavelengths": 1.47, "electronic_permittivity": 2.15, "refractive_index_at_589_nm": 1.47, "birefringence_at_long_wavelengths": 0.009, "birefringence_at_589_nm": 0.009, "abbe_number": 87, "onset_of_direct_absorption_at_1_per_μm_eV": 7.16, "onset_above_band_gap_eV": 1.31, "onset_of_direct_absorption_at_10_per_μm_eV": 7.97, "direct_absorption_at_589_nm_per_μm": 0, "efficiency_of_an_ideal_solar_cell_0.5_μm_thick_by_direct_absorption_percent": 0.0}, "measured": ["Measured on MgMnF4 (phase not stated): refractive index 1.42 (at 589 nm, middle principal value).", "Measured on MgMnF4 (phase not stated): refractive index 1.452 (at 589 nm, greatest principal value)."], "structure": {"cell": {"a": 7.172, "b": 7.113, "c": 6.311, "beta": 121.94}, "sites": [["Mg", "2a", 0, 0, 0], ["Mg", "2a", 0.4398, 0, 0.8794], ["Mn", "4b", -0.009, 0.2564, 0.442], ["F", "2a", 0.1152, 0, 0.7762], ["F", "2a", 0.327, 0, 0.2611], ["F", "2a", 0.6716, 0, 0.7707], ["F", "2a", 0.9182, 0, 0.2637], ["F", "4b", 0.0427, 0.2806, 0.1071], ["F", "4b", 0.322, 0.2075, 0.621]], "relaxed_in": "r²SCAN+U (U = 1.7 eV on Mn)", "starting_structure": "a calculated one from the Materials Project"}, "ground_state": {"method": "r²SCAN+U", "program": "dft", "energy_above_hull_meV_per_atom": 58, "magnetic_order": "antiferromagnetic"}, "notes_on_the_results": {"notes": ["Every transition is moved up by 1.13 eV, which makes the least direct gap 5.94 eV, as in HSE06. The band gap in HSE06 is 5.85 eV, and without phonons nothing is absorbed between the two.", "The transition across r²SCAN+U's least direct gap, at Γ, is weak: its Kane energy 2|p|²/m is 0.01 eV, as a mean over polarisations. The first transition at that point whose mean Kane energy is 1 eV or more lies 2.26 eV higher.", "Direct absorption that is under 1 per μm, but can still matter in a thick piece, begins at the least direct gap of 5.94 eV.", "The polarisations' onsets lie close together: their spread, from where one reaches 1 per μm to where all do, is 0.08 eV.", "Up to 13 eV, the mean ε₂, smoothed by 0.1 eV, has a peak of 1.8 at 10.6 eV.", "The remaining notes are on the crystal's structure and ground state.", "The crystal's relaxation moved far from the starting structure.", "Another structure of this formula, one from Alexandria in space group P2_1/c, lies 51 meV per atom below the crystal."]}, "run_times": {"this_property": ["HSE06 single point with band energies (12 atoms, 36 k-points, bands at 4 k-points, spin-polarised): 36 s on 16 vCPUs (Intel Xeon).", "r²SCAN+U single point with independent-particle optics (12 atoms, 288 k-points, 96 bands, k·p interpolation between the k-points, spin-polarised): 2.1 min on 16 vCPUs (Intel Xeon).", "r²SCAN+U single point with independent-particle optics (12 atoms, 288 k-points, 1 k-point for the optics, 32 empty bands, spin-polarised): 98 s on 16 vCPUs (Intel Xeon).", "Together these used 69 vCPU-minutes."]}}